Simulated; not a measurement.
{"formula": "CeFeSiN", "space_group": "P4/nmm", "property": "orbital make-up of the electronic states", "method": {"name": "r²SCAN, with Löwdin's projections of the states", "program": "our DFT code", "known_error": "In our tests on 61 crystals, our DFT code and VASP agreed within 0.05 eV on a centre and 1 point on a share nine times in ten, but another choice of orbitals often changes a share by 10 to 60% of itself, and typically moves a centre by 0.1 eV, or by 0.3 for an early metal's d and 0.7 for a metal's p."}, "notes": ["Our DFT code projects the states on free atoms' orbitals, made orthogonal by Löwdin's method, and our own script averages over energy, so counts and shares are approximate.", "A shell's centre is the mean energy of the middle 80% of its filled states, over all its element's atoms, and its marks are the means around their 10% and 90% points. Its count includes its share of the bonds, so a formally empty shell has one too.", "What a shell has below the lowest energy that is counted, as in the 2s bands of N, O and F, is left out, so its count can be short.", "Energies are from the Fermi level, and states are counted down to −12 eV. A shell may have gaps between its marks, so its centre is a mean and needn't be a level. Weight in a distant band can pull a mark far out, and the centre too.", "Densities of states are of both spins, and are converged to about 5%, except beside narrow peaks and in dips. Those at the Fermi level are averaged over about 0.1 eV, so beside a steep edge they take in its tail.", "The rest of the states lies in shells that aren't named, such as most elements' outer s, or in no orbital, as between the atoms. Most metals' empty p shells aren't projected on, so their neighbours' counts and shares take in part of that weight.", "The d shell of Ce is wide enough to take in part of the neighbours' states, so its weight in the filled states and at the Fermi level can be too high.", "These states are calculated without spin–orbit coupling, which would split Ce 4f.", "The remaining notes are on the crystal's structure and ground state.", "r²SCAN leaves the 4f electron of trivalent Ce at the Fermi level, which can make an insulator a metal. A partly filled 4f shell has several states in r²SCAN, and a calculation can end in one that is up to 0.1 eV per atom above the lowest.", "r²SCAN can give a metal moments that are too large, or that the real one lacks, and can choose the wrong order."], "values": {"filled_shells": {"Ce 5d": {"electrons_per_atom": 1.8, "centre_eV": -3.48, "lower_mark_eV": -6.8, "upper_mark_eV": -0.7}, "Ce 4f": {"electrons_per_atom": 1.1, "centre_eV": -0.7, "lower_mark_eV": -3.4, "upper_mark_eV": 0.0}, "Fe 3d": {"electrons_per_atom": 6.8, "centre_eV": -2.69, "lower_mark_eV": -4.6, "upper_mark_eV": -1.0}, "Si 3p": {"electrons_per_atom": 2.6, "centre_eV": -3.83, "lower_mark_eV": -6.3, "upper_mark_eV": -1.2}, "N 2p": {"electrons_per_atom": 4.0, "centre_eV": -4.2, "lower_mark_eV": -6.1, "upper_mark_eV": -2.3}}, "states_at_the_fermi_level_per_eV_per_atom": 0.72, "mean_states_per_eV_per_atom_in_ranges_from_the_fermi_level": {"−1.5 to 0 eV": 0.57, "−0.3 to 0 eV": 0.66, "0 to 0.3 eV": 0.48, "0 to 1.5 eV": 1.93}, "shares_at_the_fermi_level_percent": {"Ce 4f": 68, "Fe 3d": 12, "Ce 5d": 10, "Si 3p": 6, "N 2p": 1, "the rest": 2}, "states_at_the_fermi_level_per_eV_per_atom_of_its_element": {"Ce 5d": 0.29, "Ce 4f": 1.96, "Fe 3d": 0.35, "Si 3p": 0.17, "N 2p": 0.036}}, "structure": {"origin_choice": 2, "cell": {"a": 3.734, "c": 8.538}, "sites": [["Ce", "2c", 0.25, 0.25, 0.3461], ["Fe", "2a", 0.75, 0.25, 0], ["Si", "2c", 0.25, 0.25, 0.8362], ["N", "2c", 0.25, 0.25, 0.6281]], "relaxed_in": "r²SCAN", "starting_structure": "a calculated one from the Alexandria database"}, "ground_state": {"method": "r²SCAN", "program": "our DFT code", "energy_above_hull_meV_per_atom": 0, "magnetic_order": "ferromagnetic"}, "notes_on_the_results": {"notes": ["Within 1.5 eV of the Fermi level the density of states, per eV and atom and averaged over about 0.1 eV, is highest (3.63) at +1.40 eV. Within 1.5 eV of the Fermi level it is lowest (0.37) at −0.40 eV."]}, "run_times": {"this_property": ["Our DFT code, r²SCAN single point with density of states (8 atoms, 400 k-points, 2,592-point k-mesh for the density of states, spin-polarised): 45 s on 16 vCPUs (Intel Xeon)."]}}